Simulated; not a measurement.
{"formula": "MgAu4Ga", "space_group": "Cmmm", "property": "orbital make-up of the electronic states", "method": {"name": "r²SCAN, with Löwdin's projections of the states", "program": "our DFT code", "known_error": "In our tests on 61 crystals, our DFT code and VASP agreed within 0.05 eV on a centre and 1 point on a share nine times in ten, but another choice of orbitals often changes a share by 10 to 60% of itself, and typically moves a centre by 0.1 eV, or by 0.3 for an early metal's d and 0.7 for a metal's p."}, "notes": ["Our DFT code projects the states on free atoms' orbitals, made orthogonal by Löwdin's method, and our own script averages over energy, so counts and shares are approximate.", "A shell's centre is the mean energy of the middle 80% of its filled states, over all its element's atoms, and its marks are the means around their 10% and 90% points. Its count includes its share of the bonds, so a formally empty shell has one too.", "Energies are from the Fermi level, and states are counted down to −12 eV, or −17 for Ga 4s and Ga 4p. A shell may have gaps between its marks, so its centre is a mean and needn't be a level. Weight in a distant band can pull a mark far out, and the centre too.", "Densities of states are of both spins, and are converged to about 5%, except beside narrow peaks and in dips. Those at the Fermi level are averaged over about 0.1 eV, so beside a steep edge they take in its tail.", "These states are calculated without spin–orbit coupling, which would split Au 5d."], "caution": "Some of these results are doubtful; see the notes after them.", "structure": {"cell": {"a": 4.784, "b": 8.945, "c": 4.809}, "sites": [["Mg", "2a", 0, 0, 0], ["Au", "4i", 0, 0.3412, 0], ["Au", "4j", 0, 0.1586, 0.5], ["Ga", "2c", 0.5, 0, 0.5]], "relaxed_in": "r²SCAN", "starting_structure": "a calculated one from the Alexandria database"}, "values": {"filled_shells": {"Au 5d": {"electrons_per_atom": 9.7, "centre_eV": -4.74, "lower_mark_eV": -6.3, "upper_mark_eV": -3.1}, "Ga 4s": {"electrons_per_atom": 1.4, "centre_eV": -6.67, "lower_mark_eV": -9.5, "upper_mark_eV": -0.9}, "Ga 4p": {"electrons_per_atom": 2.6, "centre_eV": -4.16, "lower_mark_eV": -7.4, "upper_mark_eV": -0.7}}, "states_at_the_fermi_level_per_eV_per_atom": 0.27, "mean_states_per_eV_per_atom_in_ranges_from_the_fermi_level": {"−1.5 to 0 eV": 0.29, "−0.3 to 0 eV": 0.28, "0 to 0.3 eV": 0.27, "0 to 1.5 eV": 0.24}, "shares_at_the_fermi_level_percent": {"Ga 4p": 21, "Au 5d": 16, "Ga 4s": 8, "the rest": 55}, "states_at_the_fermi_level_per_eV_per_atom_of_its_element": {"Au 5d": 0.062, "Ga 4s": 0.13, "Ga 4p": 0.34}}, "ground_state": {"method": "r²SCAN", "program": "our DFT code", "energy_above_hull_meV_per_atom": 58, "magnetic_order": "none"}, "notes_on_the_results": {"notes": ["Within 1.5 eV of the Fermi level the density of states, per eV and atom and averaged over about 0.1 eV, is highest (0.32) at −0.75 eV. Within 1.5 eV of the Fermi level it is lowest (0.21) at +0.90 eV.", "The rest of the states lies in shells that aren't named, such as most elements' outer s, or in no orbital, as between the atoms. At the Fermi level it is so large that the named shells are a poor description. Most metals' empty p shells aren't projected on, so their neighbours' counts and shares take in part of that weight."]}, "run_times": {"this_property": ["Our DFT code, r²SCAN single point with density of states (6 atoms, 648 k-points, 3,584-point k-mesh for the density of states): 23 s on 16 vCPUs (AMD EPYC)."]}}